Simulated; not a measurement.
{"formula": "FrClF4", "space_group": "Immm", "property": "spin–orbit splittings at the band edges", "method": {"name": "r²SCAN with spin–orbit coupling", "program": "dft", "known_error": "In our tests on 11 semiconductors with no atom heavier than tellurium, r²SCAN's split-off energies were typically 5% under the measured ones (in Carrier and Wei, arXiv:cond-mat/0403409), while its gaps are usually too narrow, and its spin splittings have had only one test against measurement (Sakano et al., arXiv:1205.3005)."}, "notes": ["The bands, and so the gap, were made self-consistent with spin–orbit coupling, with no atom moved.", "The crystal has an inversion, which with time reversal keeps every level twofold, so no band's spins are split.", "Coordinates of k are in the reciprocal axes of the conventional cell.", "The remaining notes are on the crystal's structure and ground state.", "Nearly all the compounds of Fr from which the hull is built are copies of like elements' compounds, so a missing competing phase is likelier than usual.", "The gap of a halide in r²SCAN is typically 25 to 35% too narrow, by our tests."], "caution": "Some of these results are doubtful; see the notes after them.", "structure": {"cell": {"a": 5.656, "b": 6.939, "c": 12.148}, "sites": [["Fr", "4i", 0, 0, 0.217], ["Cl", "2b", 0, 0.5, 0.5], ["Cl", "2d", 0.5, 0, 0.5], ["F", "4g", 0, 0.2395, 0], ["F", "4j", 0.5, 0, 0.3494], ["F", "8l", 0, 0.3171, 0.3931]], "relaxed_in": "r²SCAN", "starting_structure": "a guess, made by putting other elements into another crystal's structure, with its cell estimated from like compounds, by learned potentials and a fit to DFT's volumes"}, "values": {"r²SCAN_gap_without_the_coupling_eV": 4.05, "r²SCAN_gap_with_the_coupling_eV": 4.03, "valence_top_at": "zone-boundary point k = (0, 0, 1)", "conduction_bottom_at": "zone-boundary point k = (0, 0, 1)", "valence_spin_splitting_meV": 0, "valence_spin_splitting_coefficient_α_eV_Å": 0, "conduction_spin_splitting_meV": 0, "conduction_spin_splitting_coefficient_α_eV_Å": 0}, "ground_state": {"method": "r²SCAN", "program": "dft", "energy_above_hull_meV_per_atom": 0, "magnetic_order": "none"}, "notes_on_the_results": {"notes": ["Without the coupling, the conduction edge at the zone-boundary point k = (0, 0, 1) has three levels within 258 meV. With it, the second pair of levels there lies 218 meV higher than the first, and the third 290 meV higher. The closest fit to one threefold level has a split-off energy of 105 meV. That doesn't count as a value, since unrelated levels can fit an energy so far under their spread by chance.", "Without the coupling, the valence edge isn't a threefold level that lies clear of the other bands, so it gets no split-off energy."]}, "run_times": {"this_property": ["r²SCAN+SOC single point with band energies (12 atoms, 48 k-points, with a search for the band edges over many further k-points): 73 s on 16 vCPUs (Intel Xeon)."]}}